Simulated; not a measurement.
{"formula": "LiMoO2", "space_group": "R-3m", "property": "lattice thermal conductivity", "of": {"temperature_K": 300}, "method": {"name": "the phonons' Boltzmann equation with three-phonon, four-phonon and isotope scattering but none by spins, and wave-like tunnelling between branches, on forces from r²SCAN+U", "program": "The DFT code, phono3py 4.13 and FourPhonon 1.3, with our own scripts for the force constants", "known_error": "In our test of r²SCAN near 300 K on 44 crystals that are bonded in three dimensions, it lay typically 13% above single crystals' measured values and 50% above polycrystals', and one in ten was off by a factor of 2. None of those was a metal or a magnet, or held hydrogen."}, "notes": ["The crystal is taken as perfectly ordered, and any mixing of its elements on one kind of site, as in a solid solution, would usually lower the conductivity, and greatly if their masses differ widely.", "The conductivity is a mean over directions, for the perfect lattice as it is at 0 K, whether or not that survives to this temperature.", "The force constants were fitted to the forces in 40 randomly displaced supercells, with Born charges found by perturbation theory with PBEsol+U, on the crystal as relaxed in that, with a U of 4.38 eV on Mo.", "The strongest bonds set the cubic forces' share, which says little of a loosely held atom.", "The carriers' medians are weighted by the heat that each mode carries, and that of the free path needn't be the product of the other two. These medians follow whichever modes still carry the heat, so more scattering can raise them.", "Branches are counted from the lowest at each wavevector.", "The phonons' mesh has 3,249 wavevectors, and a listed mode's share of the heat is that of all its equivalent wavevectors together. The modes nearest Γ also stand for the longer waves that the mesh misses, so their shares, and those of the lowest frequencies, depend on the mesh.", "Tunnelling between branches is in the conductivity, and is left out of the shares of the heat and of the medians.", "The heat capacity and the diffusivity too are the vibrations' alone.", "Wavevectors q are in the reciprocal axes of the conventional cell.", "The remaining notes are on the crystal's structure and ground state.", "The gap in r²SCAN+U may be too narrow, but a U on Mo or W can also open a gap in a crystal that is really a metal.", "r²SCAN+U can choose the wrong magnetic order, or give one to a crystal that really has none."], "caution": "The crystal's structure or ground state is in some doubt; see the notes after the results.", "values": {"conductivity_W_per_m_K": 6.8, "conductivity_by_axis_W_per_m_K": {"a": 8.0, "b": 8.0, "c": 4.3}, "isotopically_pure_conductivity_W_per_m_K": 6.9, "conductivity_in_100_nm_grains_W_per_m_K": 5.6, "conductivity_by_axis_within_one_100_nm_grain_W_per_m_K": {"a": 6.9, "b": 6.9, "c": 3.1}, "frequency_below_which_heat_is_carried_in_100_nm_grains_cm-1": {"50%": 132, "90%": 437}, "percent_of_heat_by_the_lowest_three_branches_in_100_nm_grains": 78, "lattice_thermal_diffusivity_mm2_per_s": 2.1, "isochoric_heat_capacity_MJ_per_m3_K": 3.21, "heat_carriers": {"median_free_path_nm": 7.2, "median_speed_km_per_s": 3.4, "median_lifetime_ps": 2.0, "percent_of_heat_capacity_that_carries_half_the_heat": 3.9}, "frequency_below_which_heat_is_carried_cm-1": {"50%": 114, "90%": 403}, "percent_of_heat_by_frequency_cm-1": {"0 to 50": 23, "50 to 100": 20, "100 to 150": 22, "150 to 200": 17, "200 to 250": 6, "250 to 300": 1, "300 to 350": 0, "350 to 400": 1, "400 to 450": 3, "450 to 500": 3, "over 500": 4}, "percent_of_heat_by_branch": {"1": 23, "2": 34, "3": 24, "4": 5, "5": 2, "6": 1, "7 to 12": 10}, "modes_that_carry_the_most_heat": [{"branch": 2, "at": "q = (1/19, 0, 1/3)", "equivalent_wavevectors": 6, "frequency_cm-1": 41, "speed_km_per_s": 4.0, "lifetime_ps": 42, "percent_of_heat": 3.4}, {"branch": 2, "at": "q = (1/19, 0, 0)", "equivalent_wavevectors": 6, "frequency_cm-1": 28, "speed_km_per_s": 4.1, "lifetime_ps": 35, "percent_of_heat": 3.0}, {"branch": 3, "at": "q = (1/19, 0, 0)", "equivalent_wavevectors": 6, "frequency_cm-1": 44, "speed_km_per_s": 6.7, "lifetime_ps": 12, "percent_of_heat": 2.8}, {"branch": 2, "at": "q = (0, 1/19, 1/3)", "equivalent_wavevectors": 6, "frequency_cm-1": 27, "speed_km_per_s": 3.4, "lifetime_ps": 42, "percent_of_heat": 2.4}, {"branch": 3, "at": "q = (0, 0, 1/3)", "equivalent_wavevectors": 2, "frequency_cm-1": 42, "speed_km_per_s": 5.5, "lifetime_ps": 33, "percent_of_heat": 2.2}, {"branch": 1, "at": "q = (1/19, 0, 1/3)", "equivalent_wavevectors": 6, "frequency_cm-1": 29, "speed_km_per_s": 3.3, "lifetime_ps": 40, "percent_of_heat": 2.1}, {"branch": 1, "at": "q = (1/19, 1/19, 1/3)", "equivalent_wavevectors": 12, "frequency_cm-1": 36, "speed_km_per_s": 3.6, "lifetime_ps": 10, "percent_of_heat": 1.0}, {"branch": 3, "at": "q = (0, 1/19, 1/3)", "equivalent_wavevectors": 6, "frequency_cm-1": 61, "speed_km_per_s": 5.8, "lifetime_ps": 5.6, "percent_of_heat": 0.9}], "heat_capacity_weighted_anharmonic_linewidth_percent_of_frequency": 3.6, "cubic_forces_at_classical_thermal_displacements_percent_of_harmonic": 17, "four_phonon_percent_of_heat_carrying_phonons_scattering": 9, "tunnelling_percent_of_conductivity": 4}, "structure": {"cell": {"a": 3.057, "c": 15.054}, "sites": [["Li", "3a", 0, 0, 0], ["Mo", "3b", 0, 0, 0.5], ["O", "6c", 0, 0, 0.2474]], "relaxed_in": "r²SCAN+U (U = 2.7 eV on Mo)", "starting_structure": "a calculated one from the Materials Project"}, "ground_state": {"method": "r²SCAN+U", "program": "dft", "energy_above_hull_meV_per_atom": 0, "magnetic_order": "antiferromagnetic"}, "notes_on_the_results": {"notes": ["The forces are those of the antiferromagnetic state that was calculated, at 0 K. Its spins or orbitals then have less symmetry than the crystal, so the fit averages the force constants over their domains, and misses the harmonic forces by 12.7%. Heat that the spins carry is left out, and so is their scattering of phonons. That scattering would lower the lattice's part, above all where the spins are disordered. In our test at 300 K, MnF₂, MnO and MnTe, and NiO and Fe₂O₃ with a U, came out at 0.7 to 1.4 times their measured conductivities, but Cr₂O₃ at 3.4 times.", "The conductivity would be 11% higher without four-phonon scattering, and 5% lower in the relaxation-time approximation.", "Our own correction for the longest sound waves, which phono3py's mesh samples poorly, gives 7% of the conductivity.", "The grains' walls are taken to scatter every phonon. The conductivity in grains includes 0.30 W/(m K) of tunnelling, which was calculated again with the walls' scattering added to the modes' widths. The values by axis within one grain include tunnelling.", "Tunnelling isn't calculated again for the mean values without four-phonon scattering and with one isotope of each element, but is held at 0.30 W/(m K).", "By the fitted force constants, the lowest optical mode at Γ is 149 cm⁻¹, moving the atoms mostly perpendicular to c, with 95% of its kinetic energy on Li; and the lowest mode of the waves that double the cell, at q = (0, 0, 3/2), is 60 cm⁻¹, moving the atoms mostly perpendicular to c, with 77% of its kinetic energy on Mo and 23% on O. A mode can be low because its atoms are heavy, so these shares needn't show which atom is held most loosely.", "A separate calculation of its harmonic spectrum, by frozen waves, found no imaginary mode at its own wavevectors.", "The remaining notes are on the crystal's structure and ground state.", "The lowest calculated mixture of competing phases rests on the fitted energy of Mo, with which that metal's compounds are usually off by 0.1 eV for each of its atoms, and seldom by over 0.3. Alloys and other metal-rich compounds of Mo are left out in r²SCAN+U, and one of them might lower the mixture.", "In its magnetic order, a distortion strains the crystal by up to 1.1% and shifts atoms by up to 0.08 Å, which is averaged out in the structure that is given.", "A U works against bonds between atoms of Mo or W, and favours moments in their place. In this crystal, atoms of Mo or W have moments, and their polyhedra share edges or faces. Not all such neighbours really bond. But if these do, their moments, their couplings and the gap may be false, and a form with shorter bonds may be more stable. An oxide may also seem much more stable than it is: of 36 with such moments, the U lowered the energy above the hull in 28, and by over 100 meV per atom in 11."]}, "run_times": {"this_property": ["Drawing of randomly displaced supercells: 1 s on 4 vCPUs (AMD EPYC).", "r²SCAN+U single point, 44 runs (spin-polarised): from 11 s (64 atoms, 4 k-points) to 38 s (80 atoms, 12 k-points) on 16 vCPUs (AMD EPYC), summing to 14 min.", "PBEsol+U single point (16 atoms, 60 k-points, spin-polarised): 11 s on 4 vCPUs (Intel Xeon).", "PBEsol+U single point (16 atoms, 216 k-points, spin-polarised): 13 s on 16 vCPUs (AMD EPYC).", "PBEsol+U relaxation (16 atoms, 60 k-points, spin-polarised, 8 steps): 12 s on 16 vCPUs (AMD EPYC).", "PBEsol+U single point with band energies, 3 runs (16 atoms, 216 k-points, spin-polarised): from 11 s (bands at 22 k-points) to 14 s (bands at 108 k-points) on 16 vCPUs (AMD EPYC), summing to 37 s.", "PBEsol+U DFPT permittivity and Born charges with their ground state (16 atoms, 60 k-points, further k-points of its own for the field's response, spin-polarised): 25 s on 16 vCPUs (AMD EPYC).", "phono3py and FourPhonon, phonon Boltzmann transport with three-phonon scattering and randomly sampled four-phonon processes, after a fit of force constants to given forces (4 atoms, 3,249 three-phonon q-points): 2.5 min on 16 vCPUs (AMD EPYC).", "Together these used 4.9 vCPU-hours."]}}